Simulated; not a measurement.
{"formula": "MgAuZn", "space_group": "P-62m", "property": "relaxed structure and formation energy", "method": {"name": "r²SCAN", "program": "our DFT code", "known_error": "On alloys and other crystals with few anions or none in our tests, it missed measured formation enthalpies by 0.05 eV per atom and volumes by 1.5% on average. Its competing phases and elements may have used any of our builds. Put on one zero, their energies agreed within 0.13 meV per atom in nine of ten, but about one magnetic run in fifty ended in another state."}, "notes": ["A learned potential took the relaxation's first steps, and DFT finished it. No distortion of lower symmetry was looked for, except any that an order of spins or orbitals brings, so the crystal may be unstable against one.", "The values with spin–orbit coupling rest on a further run, with no atom moved. All the others leave it out. In our tests on six compounds, our DFT code and VASP differed by 0.01 eV per atom on average in the coupling's effect on the formation energy.", "The hull is built from a list of measured and predicted phases of these elements, in the same method. Most of those were relaxed by a learned potential and then loosely by DFT, which in a few left the potential's cell as it was.", "In our tests the cohesive energies of 22 transition metals missed by 0.4 eV per atom on average, and a compound carries its elements' errors in proportion.", "The states at the Fermi level are averaged over about 0.1 eV.", "A label such as Au1 counts that element's sites, in the structure's order.", "The formation energy is relative to hcp Mg, fcc Au and hcp Zn."], "structure": {"cell": {"a": 6.835, "c": 3.946}, "sites": [["Mg", "3f", 0.4155, 0, 0], ["Au", "1a", 0, 0, 0], ["Au", "2d", "1/3", "2/3", 0.5], ["Zn", "3g", 0.7497, 0, 0.5]], "relaxed_in": "r²SCAN", "before_relaxation": {"source": "a calculated one from the Alexandria database", "space_group": "P-62m", "cell": {"a": 6.924, "c": 3.992}, "sites": [["Mg", "3f", 0.4134, 0, 0], ["Au", "1a", 0, 0, 0], ["Au", "2d", "1/3", "2/3", 0.5], ["Zn", "3g", 0.7483, 0, 0.5]]}}, "values": {"formation_energy_eV_per_atom": -0.412, "energy_above_hull_meV_per_atom": 9, "cohesive_energy_eV_per_atom": 2.61, "band_gap_eV": 0.0, "states_at_fermi_level_per_eV_per_atom": 0.23, "unenhanced_sommerfeld_coefficient_mJ_per_K2_per_mol_of_atoms": 0.55, "density_g_per_cm3": 8.94, "volume_Å3_per_atom": 17.74, "magnetic_order": "none", "formation_energy_with_spin_orbit_eV_per_atom": -0.428, "band_gap_with_spin_orbit_eV": 0.0, "states_at_fermi_level_with_spin_orbit_per_eV_per_atom": 0.24, "dimensions_of_bonding": 3, "is_polar": false, "nearest_neighbours_Å": {"Au–Zn": 2.61, "Mg–Au": 2.84}, "neighbours": {"Mg": "5 Au (1 at 2.84 and 4 at 2.85 Å) and 6 Zn (2 at 3.02 and 4 at 3.17 Å)", "Au1": "6 Zn at 2.61 Å and 3 Mg at 2.84 Å", "Au2": "3 Zn at 2.61 Å and 6 Mg at 2.85 Å", "Zn": "4 Au at 2.61 Å, 2 Zn at 2.96 Å and 6 Mg (2 at 3.02 and 4 at 3.17 Å)"}, "shortest_distances_of_other_pairs_Å": {"Mg–Mg": 3.56, "Au–Au": 3.95}, "lowest_mixture_of_other_formulas": [{"formula": "MgAu", "space_group": "Pm-3m", "share_of_atoms": 0.444, "formation_energy_eV_per_atom": -0.61, "structure_is_from": "the Materials Project"}, {"formula": "Mg2AuZn3", "space_group": "R-3m", "share_of_atoms": 0.333, "formation_energy_eV_per_atom": -0.299, "structure_is_by_analogy": true}, {"formula": "AuZn3", "space_group": "Pm-3n", "share_of_atoms": 0.222, "formation_energy_eV_per_atom": -0.18, "structure_is_from": "the Materials Project"}], "energy_above_that_mixture_meV_per_atom": -2}, "notes_on_the_results": {"notes": ["The crystal lies 9 meV per atom above another structure of this formula, one from Alexandria in space group Cmcm. That structure has a formation energy of −0.421 eV per atom and 17.6 Å³ per atom, and is listed with 6 atoms in its primitive cell. On its own mesh of k-points, that structure's gap is zero in r²SCAN.", "No lower state came from starting with parallel spins."]}, "run_times": {"relaxation_and_ground_state": ["The learned potential PET-MAD, first guess at the structure, which DFT may not use (9 atoms): 13 s on 4 vCPUs (AMD EPYC).", "Our DFT code, r²SCAN single point, 5 runs (9 atoms): from 9 s (225 k-points, light settings) to 25 s (637 k-points) on 4 vCPUs (AMD EPYC), summing to 75 s.", "Our DFT code, r²SCAN relaxation (9 atoms, 360 k-points, 4 steps): 22 s on 4 vCPUs (AMD EPYC).", "Our DFT code, r²SCAN relaxation (9 atoms, 637 k-points, 5 steps): 12 s on 16 vCPUs (AMD EPYC).", "Our DFT code, r²SCAN single point with band energies (9 atoms, 360 k-points, bands at 144 k-points): 17 s on 16 vCPUs (AMD EPYC).", "Our DFT code, r²SCAN single point with density of states (9 atoms, 200 k-points, 1,600-point k-mesh for the density of states): 26 s on 4 vCPUs (AMD EPYC).", "Our DFT code, r²SCAN+SOC single point with density of states (9 atoms, 200 k-points, 1,600-point k-mesh for the density of states): 24 s on 16 vCPUs (AMD EPYC).", "Together these used 23 vCPU-minutes."]}}